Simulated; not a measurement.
{"formula": "LaMgZnIn2", "space_group": "I-4m2", "property": "plasma frequency and Fermi velocity", "method": {"name": "r²SCAN", "program": "The DFT code and BoltzTraP2 26.3.1", "known_error": "In our tests on 28 metals, its plasma frequencies missed the measured ones by 13% in the median and were mostly too high, most of all in the magnets Fe and FeSn, at 1.7 and 2.6 times the measured."}, "notes": ["BoltzTraP2 interpolated the bands from 161 irreducible k-points. The sums over the Fermi surface are at 300 K, without spin–orbit coupling. The plasma frequency is Drude's, unscreened. All electrons are taken to have one mean free path λ, which isn't calculated. Correlations that make electrons heavier are left out."], "values": {"plasma_frequency_eV": 3.7, "rms_fermi_velocity_1e5_m_per_s": 6.78, "resistivity_times_mean_free_path_1e-16_ohm_m2": 26.8, "lowest_plasma_frequency_eV": 2.8, "highest_plasma_frequency_eV": 4.08, "resistivity_times_mean_free_path_along_best_axis_1e-16_ohm_m2": 23.9, "resistivity_times_mean_free_path_along_worst_axis_1e-16_ohm_m2": 35.1}, "structure": {"cell": {"a": 4.52, "c": 12.109}, "sites": [["La", "2a", 0, 0, 0], ["Mg", "2c", 0, 0.5, 0.25], ["Zn", "2d", 0, 0.5, 0.75], ["In", "4e", 0, 0, 0.3853]], "relaxed_in": "r²SCAN", "starting_structure": "a calculated one from the Alexandria database"}, "ground_state": {"method": "r²SCAN", "program": "dft", "energy_above_hull_meV_per_atom": 47, "magnetic_order": "none"}, "notes_on_the_results": {"notes": ["The plasma frequency is 4.08 eV in the ab plane and 2.80 along c, with a root mean square of 3.70. On their own k-mesh, these sums have 0.28 states per eV and atom at the Fermi level.", "The resistivity times λ is 23.9 × 10⁻¹⁶ Ω m² in the ab plane and 35.1 along c, with a harmonic mean of 26.8."]}, "run_times": {"this_property": ["r²SCAN single point with band energies, 3 runs (5 atoms, 400 k-points): from 7 s (bands at 65 k-points) to 19 s (bands at 161 k-points) on 4 vCPUs (AMD EPYC), summing to 43 s.", "BoltzTraP2, band interpolation and Boltzmann transport, 2 runs (5 atoms): 8 s (4 bands, 65 irreducible k-points) and 8 s (3 bands, 161 irreducible k-points) on 4 vCPUs (Intel Xeon).", "Together these used 3.9 vCPU-minutes."]}}